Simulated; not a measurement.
{"material": "amorphous Ga₂O₃", "defect": "H in place of O", "method": "These results are calculated by density functional theory, in the hybrid HSE06 unless a key names another functional. The film is modelled by 6 periodic cells, with no surface, which were chosen from 8 for a low energy and a wide gap. First the learned potential PET-MAD-S 1.6 quenched them from the melt at about 50 K/ps, with springs to keep hot anions from pairing. r²SCAN then aged each by keeping whichever of over 100 local disturbances lowered it, and r²SCAN+rVV10 relaxed it to zero stress. Plain r²SCAN then relaxed its atoms once more. Each site is a random O atom of a cell. The film only relaxes about the defect, and isn't melted or annealed with it, so an impurity that was there during growth may be bonded otherwise. Our plane-wave PAW DFT code relaxed each charge at fixed volume and spin, first in r²SCAN (500 eV) from distorted starts and from the neighbouring charges' structures, and then in HSE06 (450 eV) from the best of those, at the k-point (¼, ¼, ¼), with Γ too for the band edges. Spin–orbit coupling and zero-point motion are left out. Charged cells have Kumagai and Oba's correction, and vertical levels that of Gake et al., both in our own code, with the film's dielectric constants from perturbation theory in r²SCAN, at Γ in one to three of its cells.", "known_error": "In our tests, mostly on vacancies, H and main-group guests in oxides and nitrides, a site's thermodynamic level in HSE06 moved by 0.05 eV in VASP at the same structures (root mean square), by 0.2 in a cell four times as large, and by 0.2 with 60% more starts, which moved a mean of six sites by 0.1. Most hardly moved, and a few by 1 eV or more. Those starts moved HSE06's vertical levels by 0.4 eV, and formation energies in both HSE06 and r²SCAN by 0.2, apart from two sites in Si₃N₄. Where we compared them, HSE06's gaps of such cells lay from about 1.5 eV under measured ones (SiO₂ and AlN) to about 1 over (Nb₂O₅), so whether a level near an edge is in a real film's gap isn't settled.", "check_against_measurements": "In HSE06, eleven vertical levels in amorphous oxides were 0.9 eV from measured absorption, photoemission and detrapping energies (root mean square), which misses our bar of 0.6, though an absorption also has the attraction that these leave out. The error in a change was 1.2 eV, against 2.1 for predicting none. HSE06's thermodynamic levels in two silicate glasses failed against redox potentials in melts: under 80% of pairs were in order, and changes were worse than predicting none. A melt compensates each charge and these cells don't, and the errors follow the defect's charge, by about 1 eV for each unit.", "definitions": "A level is the Fermi level at which two relaxed charges are equal in energy, whatever barrier lies between them. A vertical level keeps the atoms of its first charge, and has no attraction between electron and hole. Each method's edges are its own highest filled and lowest empty levels of the same cell with nothing added. They can be tail states, and they and the film's own traps can lie on the miscoordinated atoms that a fast quench leaves. U is the level at which a charge gains an electron less that at which it loses one. It is given only at sites where every carrier is on or beside the defect, so its mean needn't be the difference of the mean levels. A carrier counts as spread if under about half of it lies in a sphere of 15 atoms' volume. So small a cell can't hold a shallow, hydrogen-like state. A state with no unpaired electron is spin-restricted. Each method has its own state of each charge, which is the lowest that it found, except that one with a spread carrier has to be 0.7 eV lower to count, and one with a carrier trapped elsewhere 0.5 eV. Charges that weren't tried can be lower, as the film itself can trap further carriers. A bond is any contact within 0.45 Å of the covalent radii's sum that no third atom bridges at over 80°. Formation energies have the Fermi level at the method's own valence edge, and exchange atoms with H₂ molecules and O₂ molecules. They leave out what the glass itself gained, where undoing the defect shows a gain. An atom's spin or share is that in its Voronoi cell.", "charges_tried": ["+1", "0", "−1"], "site": "2 of 6", "place_angstrom": [9.12, 5.75, 4.71], "bonds_of_the_O_that_was_there_in_r2scan": "Ga at 1.79, Ga at 1.86, Ga at 1.91 Å", "the_host_cells_atoms_by_number_of_bonds_in_r2scan": {"Ga": {"4": 19, "5": 19, "6": 4}, "O": {"2": 2, "3": 53, "4": 8}}, "structure_before_relaxing_made_from_the_r2scan_host": {"lattice_angstrom": [[10.772, 0.074, 0.26], [0.074, 10.744, 0.221], [0.26, 0.223, 10.659]], "positions_angstrom": {"Ga1": [8.66, 9.15, 8.93], "Ga2": [5.09, 0.14, 0.2], "Ga3": [2.61, 4.61, 4.23], "Ga4": [6.27, 3.37, 10.54], "Ga5": [1.39, 2.46, 10.1], "Ga6": [2.58, 6.67, 6.36], "Ga7": [7.23, 2.0, 4.93], "Ga8": [5.84, 1.56, 8.2], "Ga9": [10.03, 5.46, 1.34], "Ga10": [8.7, 2.37, 1.81], "Ga11": [0.92, 3.1, 2.36], "Ga12": [4.63, 1.23, 5.63], "Ga13": [4.9, 5.85, 9.79], "Ga14": [5.24, 5.26, 2.27], "Ga15": [0.95, 8.96, 5.02], "Ga16": [7.4, 4.46, 7.57], "Ga17": [3.65, 9.39, 5.98], "Ga18": [5.76, 6.94, 7.0], "Ga19": [5.61, 9.08, 8.8], "Ga20": [10.11, 10.98, 7.26], "Ga21": [9.74, 5.95, 9.29], "Ga22": [10.93, 10.79, 10.36], "Ga23": [0.41, 8.39, 1.91], "Ga24": [4.31, 2.28, 2.69], "Ga25": [1.49, 1.57, 4.85], "Ga26": [3.27, 7.55, 3.47], "Ga27": [2.95, 7.79, 0.25], "Ga28": [2.09, 5.26, 9.38], "Ga29": [6.81, 7.63, 3.38], "Ga30": [5.12, 10.07, 3.13], "Ga31": [4.14, 4.08, 7.22], "Ga32": [7.16, 9.95, 5.97], "Ga33": [2.99, 10.2, 9.19], "Ga34": [10.86, 6.23, 4.3], "Ga35": [8.72, 1.88, 9.46], "Ga36": [8.7, 7.21, 5.88], "Ga37": [10.79, 3.38, 7.6], "Ga38": [7.86, 4.56, 4.27], "Ga39": [0.92, 8.17, 8.23], "Ga40": [8.25, 9.91, 1.34], "Ga41": [9.87, 0.3, 3.76], "Ga42": [7.17, 7.0, 0.48], "O43": [4.91, 7.31, 8.68], "O44": [6.49, 4.9, 9.56], "O45": [9.9, 7.72, 8.8], "O46": [0.0, 9.32, 3.41], "O47": [5.4, 2.18, 4.23], "O48": [10.19, 9.26, 0.9], "O49": [7.25, 8.33, 9.73], "O50": [1.88, 8.6, 6.65], "O51": [7.67, 6.41, 7.15], "O52": [7.63, 8.35, 4.84], "O53": [10.49, 6.78, 2.52], "O54": [9.76, 1.83, 7.86], "O55": [1.87, 6.68, 4.57], "O56": [4.22, 7.48, 5.95], "O57": [7.63, 2.39, 0.34], "O58": [6.4, 0.94, 6.41], "O59": [3.78, 5.7, 3.22], "O60": [2.92, 0.62, 5.48], "O61": [0.81, 2.96, 5.79], "O62": [2.79, 2.83, 3.59], "O63": [4.08, 10.0, 7.77], "O64": [4.41, 2.29, 7.21], "O65": [3.24, 6.23, 10.67], "O66": [2.99, 4.82, 6.01], "O67": [8.68, 9.83, 7.24], "O68": [0.93, 4.59, 3.46], "O69": [6.25, 10.74, 9.34], "O70": [5.49, 6.38, 0.83], "O71": [2.75, 9.14, 4.31], "O72": [7.65, 3.6, 5.84], "O73": [6.44, 10.37, 1.71], "O74": [6.34, 8.75, 7.12], "O75": [7.81, 8.09, 1.88], "O76": [0.24, 10.02, 8.37], "O77": [5.3, 10.18, 4.97], "O78": [8.8, 10.69, 10.13], "O79": [8.27, 0.46, 4.75], "O80": [1.9, 0.68, 9.81], "O81": [10.39, 1.86, 10.51], "O82": [0.31, 10.75, 5.48], "O83": [5.05, 8.21, 3.03], "O84": [5.1, 2.04, 10.06], "O85": [1.62, 6.39, 7.92], "O86": [5.66, 5.04, 6.9], "O87": [9.98, 3.72, 1.88], "O88": [4.32, 9.54, 10.5], "O89": [10.46, 7.62, 5.7], "O90": [0.43, 1.56, 3.26], "O91": [6.69, 5.75, 3.37], "O92": [9.4, 4.57, 8.15], "O93": [3.77, 4.57, 8.93], "O94": [4.09, 0.6, 1.95], "O95": [7.28, 2.7, 8.48], "O96": [0.46, 5.71, 10.17], "O97": [2.0, 8.68, 9.66], "O98": [8.96, 0.56, 2.13], "O99": [8.76, 5.98, 10.94], "O100": [7.85, 2.97, 3.35], "O101": [5.19, 3.55, 1.62], "O102": [2.24, 8.05, 1.91], "O103": [1.3, 3.58, 8.66], "O104": [1.89, 3.05, 0.83], "H105": [9.12, 5.75, 4.71]}}, "gap_in_hse06_ev": 3.72, "gap_in_r2scan_ev": 2.51, "levels": [{"charges": "+1/0", "above_valence_edge_in_hse06_ev": null, "below_conduction_edge_in_hse06_ev": null, "notes_on_hse06": ["Here there is no value, as a carrier is spread over the cell at charge 0."]}, {"charges": "0/−1", "above_valence_edge_in_hse06_ev": null, "below_conduction_edge_in_hse06_ev": null, "notes_on_hse06": ["Here there is no value, as a carrier is spread over the cell at charge 0."]}, {"charges": "+1/−1", "above_valence_edge_in_hse06_ev": 3.65, "below_conduction_edge_in_hse06_ev": 0.07, "above_valence_edge_in_r2scan_ev": 2.72}], "states_in_hse06": [{"charge": "+1", "unpaired_electrons": 0, "lowest_of_the_charges_tried_at_fermi_levels": "below 3.65 eV", "formation_energy_in_hse06_ev": 0.27, "formation_energy_in_r2scan_ev": 1.28, "correction_included_in_hse06_ev": 0.06, "bonds_of_the_added_H": "Ga at 1.66, Ga at 1.69 Å", "unpaired_electrons_tried_in_either_method": [0], "starts": {"HSE06": 1, "r²SCAN": 6}, "largest_force_ev_per_angstrom": 0.03, "relaxed_positions_of_atoms_that_moved_over_0.15_angstrom": {"Ga1": [8.87, 9.18, 8.93], "Ga7": [7.31, 2.17, 4.98], "Ga10": [8.55, 2.53, 2.02], "Ga16": [7.35, 4.23, 7.79], "Ga18": [5.74, 6.85, 6.75], "Ga19": [5.75, 8.94, 8.65], "Ga20": [9.81, 11.09, 6.96], "Ga22": [11.05, 10.72, 10.27], "Ga23": [0.26, 8.37, 1.96], "Ga27": [2.8, 7.82, 0.28], "Ga29": [6.82, 7.79, 3.31], "Ga32": [6.95, 10.03, 5.86], "Ga36": [8.63, 7.92, 5.95], "Ga38": [7.85, 4.94, 4.69], "O43": [5.06, 7.22, 8.55], "O45": [9.89, 7.56, 8.62], "O49": [7.39, 8.26, 9.55], "O51": [7.57, 6.43, 6.0], "O52": [7.7, 8.84, 4.56], "O53": [10.29, 6.77, 2.6], "O63": [4.13, 9.85, 7.72], "O67": [8.68, 9.57, 7.04], "O68": [1.02, 4.62, 3.32], "O69": [6.08, 10.6, 9.34], "O72": [7.73, 3.64, 6.02], "O74": [6.43, 8.61, 6.94], "O76": [-0.12, 9.9, 8.34], "O78": [8.63, 10.69, 10.17], "O79": [8.59, 0.78, 5.06], "O80": [1.92, 0.71, 9.51], "O88": [4.17, 9.55, 10.62], "O89": [10.36, 7.57, 5.51], "O91": [6.81, 5.91, 3.39], "O95": [7.28, 2.52, 8.59], "O98": [8.81, 0.68, 2.27], "O100": [7.84, 3.28, 3.53], "O102": [2.08, 7.95, 1.94], "H105": [9.48, 5.22, 4.62]}}, {"charge": "0", "unpaired_electrons": 1, "carriers": "some spread over the cell", "bonds_of_the_added_H": "Ga at 1.67, Ga at 1.68 Å", "atoms_with_most_spin": [{"atom": "Ga29", "spin": 0.02, "from_the_added_atom_angstrom": 3.9, "bonds": "O at 1.85, O at 1.86, O at 1.88, O at 1.89 Å"}], "other_minima": [{"uncorrected_energy_over_this_in_hse06_ev": 0.84, "unpaired_electrons": 1, "carriers": "on or beside the defect"}], "unpaired_electrons_tried_in_either_method": [1], "starts": {"HSE06": 4, "r²SCAN": 15}, "largest_force_ev_per_angstrom": 0.022, "relaxed_positions_of_atoms_that_moved_over_0.15_angstrom": {"Ga1": [8.87, 9.19, 8.94], "Ga7": [7.32, 2.18, 4.98], "Ga10": [8.55, 2.54, 2.01], "Ga16": [7.35, 4.24, 7.79], "Ga18": [5.74, 6.84, 6.74], "Ga19": [5.74, 8.93, 8.65], "Ga20": [9.81, 11.11, 6.95], "Ga22": [11.06, 10.72, 10.27], "Ga23": [0.26, 8.37, 1.96], "Ga27": [2.8, 7.82, 0.28], "Ga29": [6.82, 7.8, 3.32], "Ga32": [6.93, 10.02, 5.87], "Ga36": [8.63, 7.92, 5.97], "Ga38": [7.85, 4.95, 4.7], "O43": [5.04, 7.21, 8.55], "O45": [9.88, 7.58, 8.62], "O49": [7.39, 8.26, 9.55], "O51": [7.58, 6.43, 6.0], "O52": [7.7, 8.85, 4.57], "O53": [10.28, 6.77, 2.61], "O63": [4.13, 9.84, 7.71], "O67": [8.67, 9.58, 7.04], "O68": [1.03, 4.63, 3.3], "O69": [6.08, 10.61, 9.33], "O72": [7.74, 3.64, 6.02], "O74": [6.43, 8.6, 6.95], "O76": [-0.11, 9.91, 8.34], "O78": [8.63, 10.7, 10.16], "O79": [8.62, 0.8, 5.06], "O80": [1.93, 0.71, 9.52], "O88": [4.18, 9.53, 10.61], "O89": [10.36, 7.58, 5.52], "O91": [6.81, 5.92, 3.39], "O95": [7.29, 2.52, 8.58], "O98": [8.81, 0.69, 2.27], "O100": [7.84, 3.29, 3.53], "O102": [2.08, 7.94, 1.94], "H105": [9.5, 5.21, 4.64]}}, {"charge": "−1", "unpaired_electrons": 0, "carriers": "on or beside the defect", "lowest_of_the_charges_tried_at_fermi_levels": "above 3.65 eV", "formation_energy_in_hse06_ev": 7.57, "formation_energy_in_r2scan_ev": 6.72, "correction_included_in_hse06_ev": 0.13, "bonds_of_the_added_H": "Ga at 1.53 Å", "shortest_new_or_shortened_unbridged_contacts_between_the_films_cations": ["Ga34–Ga36 at 2.46 Å"], "other_minima": [{"uncorrected_energy_over_this_in_hse06_ev": -0.34, "unpaired_electrons": 0, "carriers": "some trapped elsewhere in the film"}], "unpaired_electrons_tried_in_either_method": [0, 2], "starts": {"HSE06": 2, "r²SCAN": 25}, "largest_force_ev_per_angstrom": 0.024, "relaxed_positions_of_atoms_that_moved_over_0.15_angstrom": {"Ga10": [8.77, 2.26, 1.71], "Ga14": [5.11, 5.34, 2.3], "Ga16": [7.57, 4.44, 7.31], "Ga33": [2.93, 10.15, 9.05], "Ga34": [10.69, 6.12, 4.34], "Ga36": [9.06, 7.22, 5.82], "Ga38": [7.87, 4.5, 3.92], "Ga39": [0.71, 8.18, 8.0], "O44": [6.41, 4.92, 9.71], "O45": [9.79, 7.74, 9.03], "O46": [-0.04, 9.2, 3.54], "O50": [2.08, 8.65, 6.7], "O51": [7.8, 6.36, 6.89], "O55": [1.64, 6.89, 4.64], "O59": [3.6, 5.74, 3.24], "O67": [8.51, 10.09, 7.41], "O72": [7.83, 3.65, 5.58], "O85": [1.5, 6.4, 7.82], "O87": [10.05, 3.6, 1.79], "O89": [10.41, 8.3, 6.52], "O91": [6.53, 5.76, 3.46], "O95": [7.36, 2.76, 8.35], "O100": [7.74, 2.83, 3.16], "O104": [1.94, 2.92, 0.87], "H105": [9.04, 5.26, 3.31]}}]}